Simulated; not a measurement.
{"layers_of": "Ir", "formula": "Ir", "series": "Only the coverage changes.", "face": "Ir(100)", "about": "Part of a network of reactions for the thermal atomic layer deposition of Ir on itself. The slab was cut from the crystal at rev-vdW-DF2's lattice (a = 3.859 Å), and is 7.7 Å thick, with its lowest 60% of atoms held. In rev-vdW-DF2 its surface energy is 22% above that of the lowest face that was tried, (111). In rev-vdW-DF2's tests of this slab with Cl, CO and an adatom, a finer k-mesh than the energies' moved an energy of adsorption by up to 0.009 eV (0.5%), a wider cell (where the site was the same) by 0.02 eV (0.9%), and more held layers by 0.06 eV (3.3%), where the percentages are of those energies' mean size. This face is as it was cut. A real clean Ir(100) takes on a denser, nearly hexagonal top layer, which many adsorbates undo, and which wasn't calculated.", "method": "Plane-wave PAW DFT in our DFT code. rev-vdW-DF2 made the structures and vibrations, from starts that learned potentials proposed, and r²SCAN+rVV10, optB88-vdW and RPBE are single points on those structures. optB88-vdW is close kin to rev-vdW-DF2, so their agreement shows little. RPBE has no dispersion, so it binds large fragments too weakly, to the slab and to each other. A star marks what is adsorbed. Energies are electronic, with no zero-point energy unless they say so. PET-MAD ran with D3 dispersion. The slab is Ir80, with its lowest 48 atoms held, in a cell of 1.19 nm² by 22.5 Å, with a dipole correction. Its k-mesh is 2×2 shifted for structures and 3×3 shifted for energies, which are extrapolated from a Gaussian smearing of 0.2 eV. Each energy had a search for lower electronic states. rev-vdW-DF2's also tested for a magnet, and the other methods have spin only where it found one. Each layer is the lowest that was found with every copy whole and touching the slab, and with no atom of the slab over about 1.8 Å from its site. It has to repeat with the cell, so an order that doesn't fit is missed. Copies may not come within bonding distance, of about 1.25 single bonds, except by metal, Si or B atoms, or as bare P. Nothing here tests a layer against breaking up, or against a compound of the film.", "known_errors": ["Against 9 binding energies of H, O and small molecules on Ru, Rh and Ir, derived from measurements, the mean absolute error was 0.33 eV (29% of the mean size) in rev-vdW-DF2, 0.49 (43%) in r²SCAN+rVV10, 0.33 (29%) in optB88-vdW and 0.29 (25%) in RPBE. In rev-vdW-DF2, all of them were too strong. RPBE's error is mostly that of NH₃ and two alkanes, which it binds too weakly or not at all. In rev-vdW-DF2, 7 differences between them of over 0.2 eV (0.61 on average) were 25% off, and 100% had the right sign. So rev-vdW-DF2 missed our pass mark (0.2 eV and 25%, with differences under 50% off and 85% right in sign). Trends between faces are barely tested. No measured case had a halogen, a precursor or a large ligand, or was on Mo or a compound.", "Against the 7 densest layers seen in vacuum on Ru and Rh, the mean absolute error was 0.10 of a layer (17% of the mean size) in rev-vdW-DF2, 0.14 (23%) in r²SCAN+rVV10, 0.10 (17%) in optB88-vdW and 0.08 (14%) in RPBE. Ours end where one more molecule binds by under 30 kT, partly at assumed temperatures, and Cl's and Br's were 56% and 31% too dense in rev-vdW-DF2, though slow sticking may limit the measured ones. Against 2 measured falls of binding with coverage on Ru, the mean absolute error was 0.18 eV (41% of the mean size) in rev-vdW-DF2, 0.15 (34%) in r²SCAN+rVV10, 0.18 (40%) in optB88-vdW and 0.07 (16%) in RPBE. So rev-vdW-DF2 met our pass mark (20% in the layers, and 0.2 eV and 50% in the falls). No measured case was of a large ligand, or on Mo or a compound.", "For 42 random fragments and faces, a search twice as long from another seed differed by 0.010 eV a copy on average over 216 counts (4% of their mean change with coverage), and 0.24 at worst, where no atom of the slab had moved by over 0.8 Å. Where one had, it was 0.037 eV a copy on average over 69 counts (11% of their mean change with coverage), and 0.23 at worst.", "In 54 random cases with no spin in the narrower cells, VASP's r²SCAN+rVV10 gave the changes in a copy's mean energy with coverage within 0.011 eV of this program's on average (2.4% of their mean size), and 0.05 eV at worst."], "search": "At each count the learned potential PET-MAD began 64 to 80 relaxations, of ordered and random arrangements and of changes to the lowest. Another learned potential also ranked the lowest, with short anneals. DFT relaxed up to 4 of each count, and a lower one may exist.", "reaction": "Ir(solid) → Ir*", "how_to_read": "A further copy's energy is the mean for those added since the row before. Structures have z from the clean slab's highest atom. Only the last listed copy vibrates, with everything else still, and it needn't be a typical one.", "clean_face_in_rev-vdW-DF2": {"sides_Å": [[10.91, 0.0], [0.0, 10.91]], "repeats_of_its_smallest_cell": 16, "work_function_eV": 5.81, "highest_atoms_Å": "Ir 1.36 1.36 -1.82; Ir 1.36 4.09 -1.82; Ir 1.36 6.82 -1.82; Ir 1.36 9.55 -1.82; Ir 4.09 1.36 -1.82; Ir 4.09 4.09 -1.82; Ir 4.09 6.82 -1.82; Ir 4.09 9.55 -1.82; Ir 6.82 1.36 -1.82; Ir 6.82 4.09 -1.82; Ir 6.82 6.82 -1.82; Ir 6.82 9.55 -1.82; Ir 9.55 1.36 -1.82; Ir 9.55 4.09 -1.82; Ir 9.55 6.82 -1.82; Ir 9.55 9.55 -1.82; Ir 0.00 0.00 0.00; Ir 0.00 2.73 0.00; Ir 0.00 5.46 0.00; Ir 0.00 8.19 0.00; Ir 2.73 0.00 0.00; Ir 2.73 2.73 0.00; Ir 2.73 5.46 0.00; Ir 2.73 8.19 0.00; Ir 5.46 0.00 0.00; Ir 5.46 2.73 0.00; Ir 5.46 5.46 0.00; Ir 5.46 8.19 0.00; Ir 8.19 0.00 0.00; Ir 8.19 2.73 0.00; Ir 8.18 5.46 0.00; Ir 8.19 8.19 0.00"}, "layers": [{"copies": 1, "per_nm²": 0.8, "each_further_copy_eV": {"rev-vdW-DF2": 0.85, "r²SCAN+rVV10": 0.9, "optB88-vdW": 0.74, "RPBE": 0.7, "range": "0.20 eV, 25% of their mean size (0.16 eV without RPBE)", "signs": "agree"}, "in_rev-vdW-DF2": {"copies_by_their_bonds": {"Ir to 4 Ir": 1}, "bonds_to_the_slab_Å": {"Ir–Ir": "2.54 to 2.55"}, "mean_bader_charge_e": -0.08, "work_function_eV": 5.51, "largest_move_of_a_slab_atom_Å": 0.07, "the_last_copy's_wavenumbers_cm-1": "90 91 151", "structure_Å": "Ir 1.36 6.82 1.68"}}, {"copies": 3, "per_nm²": 2.5, "each_further_copy_eV": {"rev-vdW-DF2": 0.23, "r²SCAN+rVV10": 0.21, "optB88-vdW": 0.19, "RPBE": 0.15, "range": "0.08 eV, 41% of their mean size (0.04 eV without RPBE)", "signs": "agree"}, "mean_of_all_copies_eV": {"rev-vdW-DF2": 0.44, "r²SCAN+rVV10": 0.44, "optB88-vdW": 0.37, "RPBE": 0.33}, "in_rev-vdW-DF2": {"copies_by_their_bonds": {"Ir to 4 Ir": 3}, "bonds_to_the_slab_Å": {"Ir–Ir": "2.53 to 2.62"}, "to_the_nearest_other_copy_Å": "2.63", "contacts_of_bonding_length_between_copies": {"Ir–Ir": 2}, "mean_bader_charge_e": -0.09, "work_function_eV": 5.41, "largest_move_of_a_slab_atom_Å": 0.16, "the_last_copy's_wavenumbers_cm-1": "123 138 149", "structure_Å": "Ir 1.36 1.46 1.73; Ir 1.36 6.72 1.73; Ir 1.36 4.09 1.71"}}, {"copies": 6, "per_nm²": 5.0, "each_further_copy_eV": {"rev-vdW-DF2": 0.2, "r²SCAN+rVV10": 0.23, "optB88-vdW": 0.18, "RPBE": 0.17, "range": "0.06 eV, 31% of their mean size (0.05 eV without RPBE)", "signs": "agree"}, "mean_of_all_copies_eV": {"rev-vdW-DF2": 0.32, "r²SCAN+rVV10": 0.33, "optB88-vdW": 0.28, "RPBE": 0.25}, "in_rev-vdW-DF2": {"copies_by_their_bonds": {"Ir to 4 Ir": 6}, "bonds_to_the_slab_Å": {"Ir–Ir": "2.57 to 2.64"}, "to_the_nearest_other_copy_Å": "2.64 to 2.69", "contacts_of_bonding_length_between_copies": {"Ir–Ir": 7}, "mean_bader_charge_e": -0.08, "work_function_eV": 5.46, "largest_move_of_a_slab_atom_Å": 0.17, "the_last_copy's_wavenumbers_cm-1": "114 120 142", "structure_Å": "Ir 1.32 1.38 1.80; Ir 1.38 6.80 1.77; Ir 1.37 4.11 1.77; Ir 9.57 1.32 1.78; Ir 9.56 9.60 1.78; Ir 1.31 9.53 1.80"}}, {"copies": 9, "per_nm²": 7.6, "each_further_copy_eV": {"rev-vdW-DF2": 0.03, "r²SCAN+rVV10": 0.05, "optB88-vdW": 0.02, "RPBE": 0.02, "range": "0.03 eV, of values near zero (0.03 eV without RPBE)", "signs": "too near zero to tell"}, "mean_of_all_copies_eV": {"rev-vdW-DF2": 0.22, "r²SCAN+rVV10": 0.24, "optB88-vdW": 0.19, "RPBE": 0.17}, "in_rev-vdW-DF2": {"copies_by_their_bonds": {"Ir to 4 Ir": 9}, "bonds_to_the_slab_Å": {"Ir–Ir": "2.55 to 2.67"}, "to_the_nearest_other_copy_Å": "2.66 to 2.68", "contacts_of_bonding_length_between_copies": {"Ir–Ir": 13}, "mean_bader_charge_e": -0.08, "work_function_eV": 5.48, "largest_move_of_a_slab_atom_Å": 0.15, "the_last_copy's_wavenumbers_cm-1": "117 128 141", "structure_Å": "Ir 4.09 4.06 1.83; Ir 9.55 4.06 1.83; Ir 4.07 1.40 1.85; Ir 9.57 1.40 1.85; Ir 6.82 4.03 1.85; Ir 6.82 1.34 1.85; Ir 6.82 9.58 1.78; Ir 1.36 4.07 1.83; Ir 1.36 1.40 1.83"}}, {"copies": 12, "per_nm²": 10.1, "each_further_copy_eV": {"rev-vdW-DF2": -0.2, "r²SCAN+rVV10": -0.2, "optB88-vdW": -0.18, "RPBE": -0.17, "range": "0.03 eV, 16% of their mean size (0.02 eV without RPBE)", "signs": "agree"}, "mean_of_all_copies_eV": {"rev-vdW-DF2": 0.12, "r²SCAN+rVV10": 0.13, "optB88-vdW": 0.1, "RPBE": 0.09}, "in_rev-vdW-DF2": {"copies_by_their_bonds": {"Ir to 4 Ir": 12}, "bonds_to_the_slab_Å": {"Ir–Ir": "2.64 to 2.67"}, "to_the_nearest_other_copy_Å": "2.67 to 2.68", "contacts_of_bonding_length_between_copies": {"Ir–Ir": 20}, "mean_bader_charge_e": -0.07, "work_function_eV": 5.57, "largest_move_of_a_slab_atom_Å": 0.14, "the_last_copy's_wavenumbers_cm-1": "112 123 145", "structure_Å": "Ir 4.09 4.15 1.87; Ir 1.36 4.15 1.87; Ir 6.82 4.15 1.87; Ir 9.55 4.15 1.87; Ir 1.36 6.82 1.86; Ir 9.55 6.82 1.86; Ir 4.09 6.82 1.86; Ir 6.82 6.82 1.86; Ir 4.09 9.50 1.87; Ir 1.36 9.50 1.87; Ir 6.82 9.50 1.87; Ir 9.55 9.50 1.87"}}, {"copies": 16, "per_nm²": 13.4, "each_further_copy_eV": {"rev-vdW-DF2": -0.45, "r²SCAN+rVV10": -0.46, "optB88-vdW": -0.41, "RPBE": -0.36, "range": "0.10 eV, 24% of their mean size (0.05 eV without RPBE)", "signs": "agree"}, "mean_of_all_copies_eV": {"rev-vdW-DF2": -0.03, "r²SCAN+rVV10": -0.02, "optB88-vdW": -0.03, "RPBE": -0.02}, "in_rev-vdW-DF2": {"copies_by_their_bonds": {"Ir to 4 Ir": 16}, "bonds_to_the_slab_Å": {"Ir–Ir": "2.66"}, "to_the_nearest_other_copy_Å": "2.73", "contacts_of_bonding_length_between_copies": {"Ir–Ir": 32}, "mean_bader_charge_e": -0.06, "work_function_eV": 5.81, "largest_move_of_a_slab_atom_Å": 0.1, "the_last_copy's_wavenumbers_cm-1": "128 128 140", "structure_Å": "Ir 4.09 4.09 1.93; Ir 1.36 4.09 1.93; Ir 6.82 4.09 1.93; Ir 9.55 4.09 1.93; Ir 1.36 6.82 1.93; Ir 9.55 6.82 1.93; Ir 4.09 6.82 1.93; Ir 6.82 6.82 1.93; Ir 4.09 9.55 1.93; Ir 1.36 9.55 1.93; Ir 6.82 9.55 1.93; Ir 9.55 9.55 1.93; Ir 1.36 1.37 1.93; Ir 9.55 1.36 1.93; Ir 4.09 1.37 1.93; Ir 6.82 1.37 1.93"}}], "denser_layers": "With 17 copies PET-MAD's relaxations left no such layer: a copy rose out of contact with the slab (32 starts). DFT didn't try that count. So the last row is where the search ended, and a real layer may saturate before or after it.", "unevenness": "In rev-vdW-DF2 these counts lie above patches of a thinner and a denser layer: 3 (1.39 eV a cell), 6 (2.07 eV a cell), 9 (2.23 eV a cell), 12 (1.71 eV a cell). Either the copies gather into islands, or the cell or the search missed a lower arrangement.", "whether_the_methods_agree_on_further_copies": {"margin_eV": 0.05, "on_each_member's_sign": {"agree": 5, "disagree": 0, "too_close_to_tell": 1}, "on_each_pair's_order": {"agree": 14, "disagree": 0, "too_close_to_tell": 1}}, "run_times": ["a search for a fragment's layers with the learned potential PET-MAD (99 atoms): 2,052 s on 16 vCPUs (Intel Xeon).", "anneals by molecular dynamics, and relaxations with a learned potential, and not DFT, 6 runs (81 to 96 atoms): 110 to 150 s each on one shared H100.", "relaxations with a learned potential, and not DFT, 6 runs (81 to 96 atoms): 1 s each on one shared H100.", "rev-vdW-DF2 relaxation of a slab in our DFT code, 19 runs (80 to 96 atoms): 58 to 529 s each on 16 vCPUs (AMD EPYC, Intel Xeon).", "rev-vdW-DF2 single point on a slab in our DFT code, with a search for lower electronic states, 8 runs (80 to 96 atoms): 42 to 1,173 s each on 16 vCPUs (AMD EPYC, Intel Xeon).", "r²SCAN+rVV10 single point on a slab in our DFT code, with a search for lower electronic states, 7 runs (80 to 96 atoms): 184 to 584 s each on 16 vCPUs (AMD EPYC, Intel Xeon).", "optB88-vdW single point on a slab in our DFT code, with a search for lower electronic states, 7 runs (80 to 96 atoms): 58 to 200 s each on 16 vCPUs (AMD EPYC, Intel Xeon).", "RPBE single point on a slab in our DFT code, with a search for lower electronic states, 7 runs (80 to 96 atoms): 35 to 84 s each on 16 vCPUs (AMD EPYC, Intel Xeon).", "rev-vdW-DF2 force constants of an adsorbate by finite differences in our DFT code, 6 runs (81 to 96 atoms): 176 to 529 s each on 16 vCPUs (Intel Xeon)."]}